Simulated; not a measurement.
{"formula": "Ni3Pd2Pt3", "space_group": "C2/m", "property": "plasma frequency and Fermi velocity", "method": {"name": "r²SCAN", "program": "The DFT code and BoltzTraP2 26.3.1", "known_error": "In our tests on 28 metals, its plasma frequencies missed the measured ones by 13% in the median and were mostly too high, most of all in the magnets Fe and FeSn, at 1.7 and 2.6 times the measured."}, "notes": ["BoltzTraP2 interpolated the bands from 3907 irreducible k-points. The sums over the Fermi surface are at 300 K, without spin–orbit coupling. The plasma frequency is Drude's, unscreened. All electrons are taken to have one mean free path λ, which isn't calculated. Correlations that make electrons heavier are left out.", "These are the figures of the magnetic order that is given, and can change much with that order.", "The remaining notes are on the crystal's structure and ground state.", "r²SCAN can give a metal moments that are too large, or that the real one lacks, and can choose the wrong order."], "values": {"plasma_frequency_eV": 4.79, "rms_fermi_velocity_1e5_m_per_s": 4.04, "resistivity_times_mean_free_path_1e-16_ohm_m2": 10.7, "lowest_plasma_frequency_eV": 4.51, "highest_plasma_frequency_eV": 5.12, "resistivity_times_mean_free_path_along_best_axis_1e-16_ohm_m2": 10.0, "resistivity_times_mean_free_path_along_worst_axis_1e-16_ohm_m2": 11.7, "spin_polarisation_of_current_percent": 36}, "structure": {"cell": {"a": 5.334, "b": 10.915, "c": 4.588, "beta": 124.33}, "sites": [["Ni", "2a", 0, 0, 0], ["Ni", "4h", 0, 0.3776, 0.5], ["Pd", "4g", 0, 0.2504, 0], ["Pt", "2b", 0, 0.5, 0], ["Pt", "4h", 0, 0.1224, 0.5]], "relaxed_in": "r²SCAN", "starting_structure": "a calculated one from the Alexandria database"}, "ground_state": {"method": "r²SCAN", "program": "dft", "energy_above_hull_meV_per_atom": 49, "magnetic_order": "ferromagnetic"}, "notes_on_the_results": {"notes": ["The plasma frequency is 5.12 eV along b, 4.73 at 2° from [10−1] and 4.51 at 12° from [101], with a root mean square of 4.79.", "The resistivity times λ is 10.0 × 10⁻¹⁶ Ω m² along b, 10.6 along a and 11.7 normal to the ab plane, with a harmonic mean of 10.7.", "The mean plasma frequency is 3.95 eV for the majority spin and 2.71 eV for the minority spin, which add in squares. In these sums the two spins have 0.18 and 0.56 states per eV and atom, with root-mean-square velocities of 6.76 and 2.63 × 10⁵ m/s. With one relaxation time, the current's spin polarisation is 36%, in favour of the majority spin."]}, "run_times": {"this_property": ["r²SCAN single point with band energies, 18 runs (8 atoms, 825 k-points, spin-polarised): from 29 s (bands at 214 k-points) to 90 s (bands at 320 k-points) on 16 vCPUs, summing to 13 min.", "BoltzTraP2, band interpolation and Boltzmann transport, 3 runs (8 atoms, 16 bands): from 18 s (214 irreducible k-points) to 26 s (1,411 irreducible k-points) on 4 vCPUs (Intel Xeon), summing to 65 s.", "BoltzTraP2, band interpolation and Boltzmann transport (8 atoms, 16 bands, 3,907 irreducible k-points): 56 s on 32 vCPUs (Intel Xeon).", "Together these used 4.0 vCPU-hours."]}}